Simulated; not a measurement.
{"material": "YPd2Si2", "space_group": "I4/mmm (139)", "method": "Plane-wave PAW DFT in our DFT code, on a perfect, fully ordered crystal, which may really be disordered, or stable only at another pressure or temperature. The main method, r²SCAN, relaxed it at 0 K within its space group, and searched its primitive cell for a lower electronic or magnetic state. Its Fermi surface is in r²SCAN, PBEsol, LAK (the meta-GGA of Lebeda, Aschebrock and Kümmel), HSE06 and r²SCAN with spin–orbit coupling, all from that structure and any moments, with no further search. Spin–orbit coupling is left out unless it's named. The interpolated bands were cut into sheets at a row of energies, for a thermal mean at 295 K, and Chambers's formula was summed over the electrons' semiclassical orbits on them, without magnetic breakdown. Except in any section on phonons, the scattering isn't calculated. Every state is assumed to have either the same mean free path λ or the same relaxation time, whose size then cancels from the weak-field Hall coefficient.", "definitions": "The Hall tensor R is that of E = (R B) × J, and is negative for electrons. Its mean is a third of its trace. The Hall density is 1/|eR|, from that mean, and counts the carriers only for a single round pocket. ρλ is the resistivity times an equal path, and its mean is that of the mean conductivity. The Hall mobility is the size of the mean R over the mean resistivity, so in an anisotropic metal it mixes directions. It's left out where the anisotropy is extreme, or puts it above the mobility for every choice of axes. The ballistic conductance is per area of the named plane. x lies along a, y in the plane of a and b, and z at right angles to both.", "tests": "Our tests, as shares of a Hall tensor's largest component (or of 0.5e-10 m³/C, if that is more), for assumed scattering: in the main method, finer meshes and sheets moved about 4,000 metals' tensors at 0 K by a median 0.3%, about one in 100 by over 10%, and the worst by 56%. Our own sum over the triangles stands in for the orbits where the usual sheets failed, where ρλ differs over tenfold between directions, or where the tensors at 0 and 295 K lie very far apart. In PBEsol, VASP with BoltzTraP2 repeated 131 cells of up to 8 atoms within a median 2.5% for equal paths and 5% for equal times, though a tenth were over about 20% off, and the worst 73%. The finer settings moved the mean transverse magnetoresistance at 100 T nm by a median 0.3% of itself and up to 20%, where it's over 0.001%. HSE06's k-mesh is twice as coarse as the others', and neither it nor the phonons' meshes were tested.", "lab_check": "Our Hall coefficients missed their lab check, which was fixed beforehand for equal paths. In 15 nonmagnetic compounds at room temperature, two of them silicides and none an aluminide, the main method's differed from the measured ones by a median 59%, with one sign wrong, and 5 of 14 elements' signs were wrong too. For equal times the compounds' differed by 57%, with no sign wrong. With the phonons' own scattering they differed by 39%, with no sign wrong, in the 14 that gave a value. Most of the measurements are of films or were read off figures, and three doubtful ones were left out. Other studies of three of our worst misses, which we looked for only afterwards, differ from those used by up to tenfold and lie nearer to ours, so these figures may overstate our errors up to twofold.", "series": ["Crystals in I4/mmm with 2 Pd, 2 Si and 1 X in the primitive cell: Hall coefficients", "Crystals in I4/mmm with 2 Si, 1 Y and 2 X in the primitive cell: Hall coefficients"], "doubts": ["Some of these results are doubtful; see the notes after them."], "with_the_phonons'_scattering": "Its phonons weren't calculated, so its stability is unchecked too.", "Hall_coefficient_at_295_K_for_assumed_scattering_1e-10_m3_C": {"r²SCAN": {"equal_mean_free_paths": {"field along a": 1.3, "field along c": -1.04, "mean": 0.523}, "equal_relaxation_times": {"field along a": 1.02, "field along c": -1.22, "mean": 0.27}}, "PBEsol": {"equal_mean_free_paths": {"field along a": 1.36, "field along c": -0.942, "mean": 0.594}, "equal_relaxation_times": {"field along a": 1.16, "field along c": -1.17, "mean": 0.384}}, "LAK": {"equal_mean_free_paths": {"field along a": 1.27, "field along c": -1.02, "mean": 0.51}, "equal_relaxation_times": {"field along a": 0.871, "field along c": -1.09, "mean": 0.218}}, "HSE06": {"equal_mean_free_paths": {"field along a": 1.29, "field along c": -0.946, "mean": 0.545}, "equal_relaxation_times": {"field along a": 0.757, "field along c": -1.06, "mean": 0.153}}, "r²SCAN with spin–orbit coupling": {"equal_mean_free_paths": {"field along a": 1.29, "field along c": -1.03, "mean": 0.52}, "equal_relaxation_times": {"field along a": 1.07, "field along c": -1.19, "mean": 0.316}}}, "its_mean_for_equal_paths": {"sign": "All 5 methods with a value have it positive, though they share that assumption.", "range_across_methods_1e-10_m3_C": 0.084, "as_percent_of_their_mean_size": 16.0}, "from_that_mean": {"r²SCAN": {"sign": "as of holes", "Hall_density_1e22_per_cm3": 11.9, "Hall_density_per_atom": 2.02, "Hall_mobility_for_each_nm_of_path_cm2_V_s": 0.465}, "PBEsol": {"sign": "as of holes", "Hall_density_1e22_per_cm3": 10.5, "Hall_density_per_atom": 1.78, "Hall_mobility_for_each_nm_of_path_cm2_V_s": 0.532}, "LAK": {"sign": "as of holes", "Hall_density_1e22_per_cm3": 12.2, "Hall_density_per_atom": 2.08, "Hall_mobility_for_each_nm_of_path_cm2_V_s": 0.452}, "HSE06": {"sign": "as of holes", "Hall_density_1e22_per_cm3": 11.5, "Hall_density_per_atom": 1.94, "Hall_mobility_for_each_nm_of_path_cm2_V_s": 0.479}, "r²SCAN with spin–orbit coupling": {"sign": "as of holes", "Hall_density_1e22_per_cm3": 12.0, "Hall_density_per_atom": 2.04, "Hall_mobility_for_each_nm_of_path_cm2_V_s": 0.458}}, "by_band_in_r²SCAN_for_equal_paths": {"about": "The bands near the Fermi level, upwards in energy, but for those with next to no part. Two that a screw axis sticks together on a face of the zone count as one.", "bands": [{"percent_of_the_conductivity": 21.4, "part_of_the_mean_Hall_coefficient_1e-10_m3_C": 0.816}, {"percent_of_the_conductivity": 54.1, "part_of_the_mean_Hall_coefficient_1e-10_m3_C": 0.86}, {"percent_of_the_conductivity": 24.5, "part_of_the_mean_Hall_coefficient_1e-10_m3_C": -1.15}]}, "magnetoresistance": {"about": "The rise of the resistivity in a field, in % and to no finer than 0.001, for equal paths. It depends only on the field times the path. A mean is over fields and currents along x, y and z. These values have no lab check.", "transverse_mean": {"r²SCAN": {"100 T nm": 0.76, "1000 T nm": 23.0}, "PBEsol": {"100 T nm": 0.75, "1000 T nm": 24.0}, "LAK": {"100 T nm": 0.73, "1000 T nm": 23.0}, "HSE06": {"100 T nm": 0.69, "1000 T nm": 22.0}, "r²SCAN with spin–orbit coupling": {"100 T nm": 0.67, "1000 T nm": 23.0}}, "longitudinal_mean": {"r²SCAN": {"100 T nm": 0.29, "1000 T nm": 12.0}, "PBEsol": {"100 T nm": 0.3, "1000 T nm": 12.0}, "LAK": {"100 T nm": 0.3, "1000 T nm": 12.0}, "HSE06": {"100 T nm": 0.28, "1000 T nm": 12.0}, "r²SCAN with spin–orbit coupling": {"100 T nm": 0.25, "1000 T nm": 11.0}}, "in_r²SCAN_at_100_T_nm": {"field along x": {"current along x": 0.35, "current along y": 0.74, "current along z": 0.97}, "field along y": {"current along x": 0.74, "current along y": 0.35, "current along z": 0.97}, "field along z": {"current along x": 0.56, "current along y": 0.56, "current along z": 0.18}}}, "Fermi_surface": {"r²SCAN": {"rho_lambda_1e-16_ohm_m2": {"along a": 14.9, "along c": 7.56, "mean": 11.3}, "mean_speed_1e5_m_s": 7.1, "ballistic_conductance_1e15_S_m2": {"(001)": 0.823, "(100)": 0.561, "(110)": 0.544, "(101)": 0.624, "(111)": 0.57}}, "PBEsol": {"rho_lambda_1e-16_ohm_m2": {"along a": 14.6, "along c": 7.58, "mean": 11.2}, "mean_speed_1e5_m_s": 6.61, "ballistic_conductance_1e15_S_m2": {"(001)": 0.825, "(100)": 0.569, "(110)": 0.551, "(101)": 0.631, "(111)": 0.58}}, "LAK": {"rho_lambda_1e-16_ohm_m2": {"along a": 14.9, "along c": 7.58, "mean": 11.3}, "mean_speed_1e5_m_s": 7.21, "ballistic_conductance_1e15_S_m2": {"(001)": 0.822, "(100)": 0.56, "(110)": 0.543, "(101)": 0.623, "(111)": 0.569}}, "HSE06": {"rho_lambda_1e-16_ohm_m2": {"along a": 15.1, "along c": 7.61, "mean": 11.4}, "mean_speed_1e5_m_s": 8.28, "ballistic_conductance_1e15_S_m2": {"(001)": 0.817, "(100)": 0.554, "(110)": 0.536, "(101)": 0.617, "(111)": 0.562}}, "r²SCAN with spin–orbit coupling": {"rho_lambda_1e-16_ohm_m2": {"along a": 15.0, "along c": 7.64, "mean": 11.3}, "mean_speed_1e5_m_s": 7.03, "ballistic_conductance_1e15_S_m2": {"(001)": 0.816, "(100)": 0.556, "(110)": 0.542, "(101)": 0.618, "(111)": 0.568}}}, "at_0_K": {"Hall_coefficient_1e-10_m3_C": {"r²SCAN": {"equal_mean_free_paths": {"field along a": 1.31, "field along c": -1.04, "mean": 0.528}, "equal_relaxation_times": {"field along a": 1.05, "field along c": -1.23, "mean": 0.292}}}, "largest_change_of_a_component_with_finer_meshes_and_sheets_in_r²SCAN": {"equal_mean_free_paths": {"1e-10_m3_C": 0.002, "percent_of_the_largest_component": 0.1}, "equal_relaxation_times": {"1e-10_m3_C": 0.001, "percent_of_the_largest_component": 0.1}}}, "copper_calculated_likewise": {"Hall_coefficient_at_295_K_1e-10_m3_C": {"with_the_phonons'_scattering": {"r²SCAN": -0.399, "PBEsol": -0.389, "RPBE": -0.477}, "equal_mean_free_paths": {"r²SCAN": -0.357, "PBEsol": -0.358, "LAK": -0.35, "HSE06": -0.375}, "equal_relaxation_times": {"r²SCAN": -0.452, "PBEsol": -0.453, "LAK": -0.444, "HSE06": -0.472}}, "transverse_magnetoresistance_at_100_T_nm_percent": {"r²SCAN": 0.027, "PBEsol": 0.027, "LAK": 0.027, "HSE06": 0.028}}, "structure_in_r²SCAN": {"conventional_cell": {"lengths_A": [4.1348, 4.1348, 9.9264], "angles_deg": [90.0, 90.0, 90.0]}, "primitive_vectors_A": [[-2.0674, 2.0674, 4.9632], [2.0674, -2.0674, 4.9632], [2.0674, 2.0674, -4.9632]], "fractional_sites": [["Y", 0.0, 0.0, 0.0], ["Si", 0.6171, 0.6171, 0.0], ["Si", 0.3829, 0.3829, 0.0], ["Pd", 0.75, 0.25, 0.5], ["Pd", 0.25, 0.75, 0.5]]}, "notes_on_the_results": {"doubts": ["In r²SCAN its bands' parts of the mean Hall coefficient for equal paths nearly cancel, so unequal scattering could change even its sign."]}, "run_times": ["r²SCAN relaxation of the crystal, with a search for lower electronic states, in our DFT code (5 atoms): 206 s on 32 vCPUs (AMD EPYC).", "r²SCAN Fermi sheets at 295 K, with their orbits in a magnetic field, in our DFT code (5 atoms): 161 s on 16 vCPUs (AMD EPYC).", "r²SCAN Fermi sheets at 0 K, with their orbits in a magnetic field, in our DFT code, 2 runs (5 atoms): 23 to 57 s each on 16 vCPUs (AMD EPYC).", "PBEsol Fermi sheets at 295 K, with their orbits in a magnetic field, in our DFT code (5 atoms): 133 s on 16 vCPUs (Intel Xeon).", "LAK Fermi sheets at 295 K, with their orbits in a magnetic field, in our DFT code (5 atoms): 70 s on 16 vCPUs (Intel Xeon).", "HSE06 Fermi sheets at 295 K, with their orbits in a magnetic field, in our DFT code (5 atoms): 128 s on 16 vCPUs (Intel Xeon).", "r²SCAN with spin–orbit coupling Fermi sheets at 295 K, with their orbits in a magnetic field, in our DFT code (5 atoms): 172 s on 16 vCPUs (Intel Xeon)."]}